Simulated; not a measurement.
{"formula": "Ti5AuIn4", "space_group": "P4/mmm", "property": "plasma frequency and Fermi velocity", "method": {"name": "r²SCAN", "program": "The DFT code and BoltzTraP2 26.3.1", "known_error": "In our tests on 28 metals, its plasma frequencies missed the measured ones by 13% in the median and were mostly too high, most of all in the magnets Fe and FeSn, at 1.7 and 2.6 times the measured."}, "notes": ["BoltzTraP2 interpolated the bands from 7296 irreducible k-points. The sums over the Fermi surface are at 300 K, without spin–orbit coupling. The plasma frequency is Drude's, unscreened. All electrons are taken to have one mean free path λ, which isn't calculated. Correlations that make electrons heavier are left out.", "These are the figures of the magnetic order that is given, and can change much with that order.", "The remaining notes are on the crystal's structure and ground state.", "r²SCAN can give a metal moments that are too large, or that the real one lacks, and can choose the wrong order."], "caution": "The crystal's structure or ground state is in some doubt; see the notes after the results.", "values": {"plasma_frequency_eV": 3.23, "rms_fermi_velocity_1e5_m_per_s": 3.66, "resistivity_times_mean_free_path_1e-16_ohm_m2": 18.8, "lowest_plasma_frequency_eV": 0.88, "highest_plasma_frequency_eV": 3.9, "resistivity_times_mean_free_path_along_best_axis_1e-16_ohm_m2": 12.9, "resistivity_times_mean_free_path_along_worst_axis_1e-16_ohm_m2": 229}, "structure": {"cell": {"a": 2.975, "c": 21.036}, "sites": [["Ti", "1a", 0, 0, 0], ["Ti", "2g", 0, 0, 0.2034], ["Ti", "2g", 0, 0, 0.4091], ["Au", "1d", 0.5, 0.5, 0.5], ["In", "2h", 0.5, 0.5, 0.1018], ["In", "2h", 0.5, 0.5, 0.3054]], "relaxed_in": "r²SCAN", "starting_structure": "a calculated one from the Alexandria database"}, "ground_state": {"method": "r²SCAN", "program": "dft", "energy_above_hull_meV_per_atom": 18, "magnetic_order": "antiferromagnetic", "kind_of_order_is_decided_in_this_method": false}, "notes_on_the_results": {"notes": ["The plasma frequency is 3.90 eV in the ab plane and 0.88 along c, with a root mean square of 3.23. On their own k-mesh, these sums have 0.55 states per eV and atom at the Fermi level.", "The resistivity times λ is 12.9 × 10⁻¹⁶ Ω m² in the ab plane and 229 along c, with a harmonic mean of 18.8.", "The remaining notes are on the crystal's structure and ground state.", "The magnetic order is undecided, since the lowest states are too close to rank with confidence."]}, "run_times": {"this_property": ["r²SCAN single point with band energies, 34 runs (20 atoms, 288 k-points, spin-polarised): from 61 s (bands at 42 k-points) to 3.2 min (bands at 320 k-points) on 16 vCPUs (AMD EPYC), summing to 78 min.", "BoltzTraP2, band interpolation and Boltzmann transport, 6 runs (20 atoms): from 7 s (28 bands, 42 irreducible k-points) to 86 s (30 bands, 2,907 irreducible k-points) on 4 vCPUs (Intel Xeon), summing to 2.4 min.", "BoltzTraP2, band interpolation and Boltzmann transport (20 atoms, 30 bands, 7,296 irreducible k-points): 6.0 min on 32 vCPUs (AMD EPYC).", "Together these used 24 vCPU-hours."]}}